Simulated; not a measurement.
{"formula": "ScCuSn2", "space_group": "Cmcm", "property": "relaxed structure and formation energy", "method": {"name": "r²SCAN", "program": "dft", "known_error": "On alloys and other crystals with few anions or none in our tests, it missed measured formation enthalpies by 0.05 eV per atom and volumes by 1.5% on average. Its competing phases and elements may have used any of our builds. Put on one zero, their energies agreed within 0.13 meV per atom in nine of ten, but about one magnetic run in fifty ended in another state."}, "notes": ["The values with spin–orbit coupling rest on a further run, with no atom moved. All the others leave it out.", "The hull is built from a list of measured and predicted phases of these elements, in the same method. Most of those were relaxed by a learned potential and then loosely by DFT, which in a few left the potential's cell as it was.", "In our tests the cohesive energies of 22 transition metals missed by 0.4 eV per atom on average, and a compound carries its elements' errors in proportion.", "The states at the Fermi level are averaged over about 0.1 eV.", "A label such as Sn1 counts that element's sites, in the structure's order.", "The formation energy is relative to hcp Sc (ferromagnetic in r²SCAN, unlike the real metal; the moments lower that metal by about 40 meV per Sc atom), fcc Cu and grey Sn.", "Our list of phases has no other structure of this formula, so none was compared.", "r²SCAN puts grey tin, the reference for Sn, about 0.1 eV per atom too far below white tin, the metal (against the real difference in Mehl et al., arXiv:2010.07168). So a metal's formation energy can be about 0.1 eV too high for each Sn atom, as our fit to measured intermetallics also finds, with a wide scatter. That changes its energy above the hull only where elemental Sn is a competing phase."], "caution": "Some of these results are doubtful; see the notes after them.", "values": {"formation_energy_eV_per_atom": -0.16, "energy_above_hull_meV_per_atom": 295, "cohesive_energy_eV_per_atom": 3.77, "band_gap_eV": 0.0, "states_at_fermi_level_per_eV_per_atom": 0.37, "unenhanced_sommerfeld_coefficient_mJ_per_K2_per_mol_of_atoms": 0.88, "density_g_per_cm3": 6.69, "volume_Å3_per_atom": 21.48, "magnetic_order": "none", "formation_energy_with_spin_orbit_eV_per_atom": -0.16, "band_gap_with_spin_orbit_eV": 0.0, "states_at_fermi_level_with_spin_orbit_per_eV_per_atom": 0.37, "dimensions_of_bonding": 3, "is_polar": false, "nearest_neighbours_Å": {"Cu–Sn": 2.44, "Sc–Sn": 3.18}, "neighbours": {"Sc": "8 Sn (2 at 3.18, 2 at 3.20 and 4 at 3.28 Å) and 4 Cu at 3.36 Å", "Cu": "5 Sn (1 at 2.44, 2 at 2.60 and 2 at 2.66 Å) and 4 Sc at 3.36 Å", "Sn1": "1 Cu at 2.44 Å, 2 Sn at 2.78 Å and 6 Sc (2 at 3.20 and 4 at 3.28 Å)", "Sn2": "4 Cu (2 at 2.60 and 2 at 2.66 Å), 4 Sn at 3.13 Å and 2 Sc at 3.18 Å"}, "shortest_distances_of_other_pairs_Å": {"Sc–Sc": 3.92, "Cu–Cu": 3.92}, "lowest_mixture_of_other_formulas": [{"formula": "ScCuSn", "space_group": "F-43m", "share_of_atoms": 0.75, "formation_energy_eV_per_atom": -0.607, "structure_is_by_analogy": true}, {"formula": "Sn", "share_of_atoms": 0.25}], "energy_above_that_mixture_meV_per_atom": 295}, "structure": {"cell": {"a": 3.916, "b": 18.393, "c": 4.771}, "sites": [["Sc", "4c", 0, 0.0991, 0.25], ["Cu", "4c", 0, 0.3286, 0.25], ["Sn", "4c", 0, 0.4613, 0.25], ["Sn", "4c", 0, 0.7356, 0.25]], "relaxed_in": "r²SCAN", "before_relaxation": {"source": "a guess, made by putting other elements into a known structure and scaling its cell", "space_group": "Cmcm", "cell": {"a": 4.421, "b": 17.339, "c": 4.251}, "sites": [["Sc", "4c", 0, 0.1057, 0.25], ["Cu", "4c", 0, 0.3209, 0.25], ["Sn", "4c", 0, 0.4599, 0.25], ["Sn", "4c", 0, 0.7519, 0.25]]}}, "notes_on_the_results": {"notes": ["DFT reaches this structure both by itself and after a learned potential has taken the relaxation's first steps. No distortion of lower symmetry was looked for, except any that an order of spins or orbitals brings, so the crystal may be unstable against one.", "The crystal's relaxation moved far from the starting structure.", "No lower state came from starting with parallel or opposed spins."]}, "run_times": {"relaxation_and_ground_state": ["The learned potential PET-MAD, first guess at the structure, which DFT may not use (8 atoms): 13 s on 4 vCPUs (Intel Xeon).", "r²SCAN single point, 10 runs (8 atoms): from 9 s (216 k-points, light settings) to 26 s (216 k-points, spin-polarised, light settings) on 4 vCPUs, summing to 2.6 min.", "r²SCAN single point, 4 runs (16 atoms, spin-polarised, light settings): from 17 s (100 k-points) to 31 s (144 k-points) on 16 vCPUs (AMD EPYC), summing to 86 s.", "r²SCAN relaxation (8 atoms, 280 k-points, 6 steps): 12 s on 16 vCPUs (AMD EPYC).", "r²SCAN relaxation, 2 runs (8 atoms): 10 s (80 k-points, 3 steps) and 26 s (100 k-points, 10 steps) on 4 vCPUs.", "r²SCAN single point with band energies (8 atoms, 280 k-points, bands at 236 k-points): 10 s on 16 vCPUs (AMD EPYC).", "r²SCAN single point with density of states (8 atoms, 120 k-points, 960-point k-mesh for the density of states): 23 s on 4 vCPUs (AMD EPYC).", "r²SCAN+SOC single point with density of states (8 atoms, 120 k-points, 960-point k-mesh for the density of states): 25 s on 16 vCPUs (AMD EPYC).", "Together these used 51 vCPU-minutes."]}}